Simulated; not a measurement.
{"title": "Au dissolved in Mo₂C", "series": ["Au in conducting carbides, between the sites", "Au in conducting carbides, on a metal's site", "Au in conducting carbides, on a non-metal's site", "Guests in Mo₂C, between the sites", "Guests in Mo₂C, on the C site", "Guests in Mo₂C, on the Mo site"], "method": "Plane-wave PAW DFT in our DFT code, in a neutral periodic cell of the ideal crystal, of fixed size, at 0 K, with no zero-point energy or spin–orbit coupling. The learned potential PET-OMat-S 1.0 proposed starting structures, and gives none of the values. r²SCAN relaxed them with quicker settings: a 2×2×2 k-mesh, a smearing of 0.2 eV, coarser grids, larger cores for a host's late metals, and plane waves that fade out around 390 eV. r²SCAN's energies are single points at those structures, on a 6×6×5 mesh (interpolated from a coarser one) with that cutoff at 450 eV and a search for lower electronic and magnetic states, and are extrapolated from a smearing of 0.1 eV to none. PBEsol, RPBE and optB86b-vdW gave single points on the coarse mesh, with spin only where r²SCAN has moments and with those structures stretched to each one's own lattice, and take r²SCAN's correction for the mesh.", "definitions": "A solution energy is that of putting one guest atom in the crystal, and is positive where that costs energy. The guest comes from face-centred cubic Au. A removed host atom goes to a reservoir at either of two limits. Each is where the host meets that pure element (body-centred cubic Mo; diamond) or, if that comes first, where the other element's vacancies cost nothing. Each method has its own limits, which are named as in r²SCAN. These are outer bounds, which ignore antisites, the host's other compounds and any that the guest would form. A relaxation volume is by how much the defect would swell the crystal at a fixed shape (which the bulk modulus also assumes), from the cell's pressure. The strain energy is roughly what that swelling would take off the solution energy, and hasn't been taken off. A route's highest saddle includes the making of any vacancy, and so is its activation energy in equilibrium, along its easiest direction. Routes and sites that aren't listed aren't compared, and may be lower.", "known_errors": "These solution energies haven't been checked against measurements. Interstitials' barriers in compounds haven't been checked against measurements. In compounds, activation energies were on average 51% off the measured ones, and 9 of 10 were too high. That misses our mark for the values. In tests, a final mesh 1.6 times as dense moved 9 solution energies by 0.03 eV on average (0.9% of their size, and 0.06 eV at most). Cells of twice the size moved 15 solution energies by 0.05 eV on average (1.4% of their size, and 0.19 eV at most). VASP in our DFT code's place moved 9 solution energies by 0.01 eV on average (0.3% of their size, and 0.03 eV at most).", "host": {"name": "Mo₂C", "structure": "anti-α-PbO₂ type", "space_group": "Pbcn (60)", "r²SCAN lattice constants, Å": [4.725, 6.052, 5.209], "r²SCAN bulk modulus, GPa": 308, "supercell": "144 sites, at least 12.05 Å from their images", "formation energy, eV per atom": {"r²SCAN": -0.17, "PBEsol": -0.2, "RPBE": -0.18, "optB86b-vdW": -0.19}, "r²SCAN mean Bader charges, e": {"Mo": 0.8, "C": -1.61}, "r²SCAN chemical potentials, in eV from the pure elements'": {"Mo-rich": {"Mo": 0.0, "C": -0.51}, "C-rich": {"Mo": -0.25, "C": 0.0}}}, "sites": {"on the Mo site": {"solution energy, eV": {"against pure Mo": {"r²SCAN": 2.91, "PBEsol": 2.93, "RPBE": 2.89, "optB86b-vdW": 2.89}, "Mo-rich": {"r²SCAN": 2.91, "PBEsol": 2.93, "RPBE": 2.89, "optB86b-vdW": 2.89}, "C-rich": {"r²SCAN": 2.65, "PBEsol": 2.63, "RPBE": 2.62, "optB86b-vdW": 2.61}}, "agreement": "r²SCAN, PBEsol, RPBE and optB86b-vdW put its value against pure Mo from 2.89 to 2.93 eV, a spread of 1% of r²SCAN's value.", "in r²SCAN": {"guest's nearest atoms' distances, Å": {"C": [2.22, 2.28, 2.29], "Mo": [2.79, 2.82, 2.87]}, "guest's Bader charge, e": -0.33, "guest's Bader volume, Å³": 17.6, "guest's moment, μB": 0.0, "relaxation volume, Å³": 3.1, "those distances in the perfect crystal, Å": {"C": [2.1, 2.1, 2.13]}, "guest's distance from the site, Å": 0.26, "largest move of a host atom, Å": 0.18, "strain energy of the fixed cell, eV": 0.01, "atoms around the guest (x y z from it, Å)": "C 0.98 -1.73 -0.99; C -1.49 -0.13 1.72; C -1.51 1.41 -0.99; Mo 2.21 1.48 0.83; Mo 2.10 -0.15 -1.87; Mo 2.18 -1.72 0.73; Mo -0.25 1.33 2.56; Mo -0.30 2.92 -0.07; Mo -0.25 1.37 -2.65; Mo -2.64 1.37 0.79; Mo -0.32 -1.68 2.58; Mo -0.25 -3.14 -0.07; Mo -0.24 -1.69 -2.68; Mo -2.61 -1.64 0.81; Mo -2.71 -0.03 -1.86; C 0.88 2.91 1.66"}}, "on the C site": {"solution energy, eV": {"against pure C": {"r²SCAN": 6.77, "PBEsol": 6.91, "RPBE": 6.69, "optB86b-vdW": 6.71}, "Mo-rich": {"r²SCAN": 6.26, "PBEsol": 6.3, "RPBE": 6.14, "optB86b-vdW": 6.15}, "C-rich": {"r²SCAN": 6.77, "PBEsol": 6.91, "RPBE": 6.69, "optB86b-vdW": 6.71}}, "agreement": "r²SCAN, PBEsol, RPBE and optB86b-vdW put its value against pure C from 6.69 to 6.91 eV, a spread of 3% of r²SCAN's value.", "in r²SCAN": {"guest's nearest atoms' distances, Å": {"Mo": [2.4, 2.4, 2.51, 2.51, 2.73, 2.74, 3.03, 3.03], "C": [2.83, 2.83]}, "guest's Bader charge, e": -1.06, "guest's Bader volume, Å³": 18.6, "guest's moment, μB": 0.0, "relaxation volume, Å³": 17.8, "those distances in the perfect crystal, Å": {"Mo": [2.1, 2.1, 2.1, 2.1, 2.13, 2.13]}, "guest's distance from the site, Å": 0.71, "largest move of a host atom, Å": 0.75, "strain energy of the fixed cell, eV": 0.17, "atoms around the guest (x y z from it, Å)": "Mo 1.68 0.95 -1.43; Mo -1.68 0.95 1.43; Mo 1.28 -0.78 2.01; Mo -1.28 -0.78 -2.01; Mo 1.14 -2.30 -0.94; Mo -1.14 -2.30 0.94; C -0.01 0.78 -2.72; C 0.00 0.78 2.72; Mo 1.17 2.24 1.68; Mo -1.17 2.24 -1.68; C 2.41 2.32 -0.02; C -2.42 2.32 0.02"}}, "added, as an interstitial": {"solution energy, eV": {"r²SCAN": 6.67, "PBEsol": 6.89, "RPBE": 6.69, "optB86b-vdW": 6.67}, "agreement": "r²SCAN, PBEsol, RPBE and optB86b-vdW put it from 6.67 to 6.89 eV, a spread of 3% of r²SCAN's value.", "in r²SCAN": {"form": "The guest lies off the sites, 1.05 Å from the nearest. Empty or shared sites: C (1.0 Å from the guest), Mo (1.7 Å from the guest), Mo (1.7 Å from the guest). An atom of Mo (2.4 Å from the guest) lies off the sites, 2.07 Å from an atom of C. An atom of Mo (2.4 Å from the guest) lies off the sites, 2.07 Å from an atom of C. An atom of C (3.2 Å from the guest) lies off the sites, 2.07 Å from an atom of Mo.", "guest's nearest atoms' distances, Å": {"Mo": [2.39, 2.39, 2.41, 2.79, 2.87, 2.89, 3.06, 3.08, 3.1]}, "guest's Bader charge, e": -1.12, "guest's Bader volume, Å³": 19.0, "guest's moment, μB": 0.0, "relaxation volume, Å³": 22.9, "atoms around the guest (x y z from it, Å)": "Mo 0.42 -0.38 2.32; Mo -0.06 1.99 -1.33; Mo 0.24 -2.04 -1.27; Mo -2.23 1.46 0.83; Mo -2.18 -1.69 0.79; Mo -2.20 -0.10 -1.88; Mo 2.56 1.44 0.84; Mo 2.47 -0.19 -1.83; Mo 2.49 -1.64 0.84; C 1.36 2.91 -0.08; C -3.23 -0.13 -0.08; Mo 0.12 2.82 1.63; C 1.39 1.46 2.58; C -1.12 -1.73 2.59; C 1.34 1.40 -2.73; C -1.09 -1.65 -2.77", "strain energy of the fixed cell, eV": 0.28}}}, "compared": {"Mo-rich": {"lowest of these sites": {"r²SCAN": "Mo site", "PBEsol": "Mo site", "RPBE": "Mo site", "optB86b-vdW": "Mo site"}, "each route's highest saddle over the guest on its lowest site, eV": {"as an interstitial": {"r²SCAN": 4.67, "PBEsol": 4.65, "RPBE": 4.58, "optB86b-vdW": 4.46}, "by Mo vacancies": {"r²SCAN": 4.85, "PBEsol": 5.4, "RPBE": 4.79, "optB86b-vdW": 5.12}}, "lowest of these routes": {"r²SCAN": "as an interstitial", "PBEsol": "as an interstitial", "RPBE": "as an interstitial", "optB86b-vdW": "as an interstitial"}}, "C-rich": {"lowest of these sites": {"r²SCAN": "Mo site", "PBEsol": "Mo site", "RPBE": "Mo site", "optB86b-vdW": "Mo site"}, "each route's highest saddle over the guest on its lowest site, eV": {"as an interstitial": {"r²SCAN": 4.93, "PBEsol": 4.95, "RPBE": 4.86, "optB86b-vdW": 4.74}, "by Mo vacancies": {"r²SCAN": 4.6, "PBEsol": 5.1, "RPBE": 4.52, "optB86b-vdW": 4.84}}, "lowest of these routes": {"r²SCAN": "by Mo vacancies", "PBEsol": "as an interstitial", "RPBE": "by Mo vacancies", "optB86b-vdW": "as an interstitial"}}}, "run_times": ["r²SCAN relaxation of the perfect supercell, in our DFT code (144 atoms): 133 s on 16 vCPUs (AMD EPYC).", "r²SCAN single points at the full cutoff, on the fine mesh with a search for lower electronic states, and on the coarse mesh, in our DFT code, 8 runs (144 to 145 atoms): 472 to 1,047 s each on 32 vCPUs (AMD EPYC, Intel Xeon).", "single points in PBEsol, RPBE, optB86b-vdW, in our DFT code, 4 runs (144 to 145 atoms): 347 to 1,601 s each on 8 vCPUs (AMD EPYC, AMD EPYC 9755).", "relaxations of a reference crystal or molecule in each functional, in our DFT code, 8 runs (1 to 12 atoms): 5 to 66 s each on 8 vCPUs (AMD EPYC, Intel Xeon).", "a search for single sites' forms with the learned potential PET-OMat-S 1.0, which only proposes structures, 2 runs (144 atoms): 102 to 105 s each on 4 vCPUs (AMD EPYC).", "r²SCAN relaxations of one site, in our DFT code, 2 runs (144 atoms): 139 to 772 s each on 8 vCPUs (AMD EPYC, Intel Xeon).", "a search for forms and paths with the learned potential PET-OMat-S 1.0, which only proposes structures (145 atoms): 1,527 s on 8 vCPUs (AMD EPYC).", "a stretch of the search for the lowest path, which is many r²SCAN relaxations and elastic bands, in our DFT code, 8 runs (145 atoms): 1,258 to 3,397 s each on 16 vCPUs (AMD EPYC, Intel Xeon)."]}